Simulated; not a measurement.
{"formula": "GdRhAsO", "space_group": "P4/nmm", "property": "band gap", "method": {"name": "HSE06, without phonons or spin–orbit coupling", "program": "dft", "known_error": "In our tests HSE06 left no gap in two magnets that are measured to have one of about 1 eV or more."}, "notes": ["The calculation keeps the crystal's symmetry, so it could miss a gap that needs orbitals or charges to order, or atoms to pair.", "The remaining notes are on the crystal's structure and ground state.", "r²SCAN can choose the wrong magnetic order in a metal."], "structure": {"origin_choice": 2, "cell": {"a": 4.015, "c": 8.261}, "sites": [["Gd", "2c", 0.25, 0.25, 0.3665], ["Rh", "2a", 0.75, 0.25, 0], ["As", "2c", 0.25, 0.25, 0.8333], ["O", "2b", 0.75, 0.25, 0.5]], "relaxed_in": "r²SCAN", "starting_structure": "a calculated one from the Open Quantum Materials Database"}, "values": {"band_gap_eV": 0.0}, "ground_state": {"method": "r²SCAN", "program": "dft", "energy_above_hull_meV_per_atom": 0, "band_gap_eV": 0.0, "magnetic_order": "antiferromagnetic"}, "run_times": {"this_property": ["HSE06 single point with band energies (16 atoms, 64 k-points, bands at 5 k-points, spin-polarised): 4.8 min on 16 vCPUs (Intel Xeon).", "HSE06 single point with band energies (16 atoms, 64 k-points, bands at 5 k-points, spin-polarised): 2.1 min on 32 vCPUs (Intel Xeon).", "PBEsol+U single point, 2 runs (16 atoms, 8 k-points, spin-polarised): 10 s each on 4 vCPUs (Intel Xeon).", "PBEsol+U search for the lowest filling of the orbitals (16 atoms, 8 k-points, spin-polarised, light settings): 17 s on 4 vCPUs (Intel Xeon).", "Together these used 2.4 vCPU-hours."]}}